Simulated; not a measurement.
{"formula": "Rb2NaErF6", "space_group": "Fm-3m", "property": "infrared spectrum", "method": {"name": "r²SCAN, from the harmonic vibrations at Γ and the Born charges", "program": "our DFT code", "known_error": "In our tests of r²SCAN on 200 measured infrared and Raman lines of 41 crystals, half of the frequencies were within 1.6% and nine in ten within 7%, soft ones worst, but no intensity was compared with a measurement; none of those tests used our PAW files with 4f in the core."}, "notes": ["By symmetry, the optical modes are A1g + Eg + 2T2g, seen in Raman spectra alone; 4T1u, seen in infrared spectra alone; and T1g + T2u, seen in neither.", "Only a few kinds of bond are examined in naming a mode's motion, so it may also stretch others.", "The lines are at their harmonic, transverse frequencies, and a negative one is imaginary. Stability away from Γ wasn't calculated. Intensities are areas, averaged over directions and for a mole of the formula as it's written. A relative one has the largest as 100, and is null where symmetry forbids the line. Only the main shares of the kinetic energy are given.", "The remaining notes are on the crystal's structure and ground state.", "Er is calculated as trivalent, with its 4f electrons held in the core, so their moment and levels are left out. Its PAW file is pslibrary's, regenerated with an added f projector that was set by agreement with VASP.", "The gap in r²SCAN is usually too narrow, but the 4f levels that are left out, above all Pr's and Tb's, can really lie inside a wide gap, and make the real one narrower still."], "caution": "Some of these results are doubtful; see the notes after them.", "structure": {"cell": {"a": 8.78}, "sites": [["Rb", "8c", 0.25, 0.25, 0.25], ["Na", "4a", 0, 0, 0], ["Er", "4b", 0.5, 0.5, 0.5], ["F", "24e", 0.2569, 0, 0]], "relaxed_in": "r²SCAN", "starting_structure": "a calculated one from the Materials Project"}, "values": {"infrared_active_lines": 4, "strongest_line_cm-1": 416, "its_intensity_km_per_mol": 855, "total_intensity_km_per_mol": 1743, "highest_polar_longitudinal_frequency_cm-1": 475, "lines": [{"frequency_cm-1": -27, "symmetry": "T1g", "relative_intensity": null, "raman_active": false, "kinetic_energy": "F 100%", "motion": "turns ErF₆ groups"}, {"frequency_cm-1": 70, "symmetry": "T2g", "relative_intensity": null, "raman_active": true, "kinetic_energy": "Rb 98%"}, {"frequency_cm-1": 74, "symmetry": "T1u", "relative_intensity": 31, "raman_active": false, "kinetic_energy": "Rb 62%, F 22%"}, {"frequency_cm-1": 107, "symmetry": "T2u", "relative_intensity": null, "raman_active": false, "kinetic_energy": "F 100%", "motion": "bends ErF₆ groups"}, {"frequency_cm-1": 159, "symmetry": "T1u", "relative_intensity": 64, "raman_active": false, "kinetic_energy": "F 66%, Er 31%", "motion": "bends ErF₆ groups"}, {"frequency_cm-1": 207, "symmetry": "T2g", "relative_intensity": null, "raman_active": true, "kinetic_energy": "F 98%", "motion": "bends ErF₆ groups"}, {"frequency_cm-1": 234, "symmetry": "T1u", "relative_intensity": 9, "raman_active": false, "kinetic_energy": "Na 91%"}, {"frequency_cm-1": 416, "symmetry": "T1u", "relative_intensity": 100, "raman_active": false, "kinetic_energy": "F 88%", "motion": "stretches Er–F antisymmetrically"}, {"frequency_cm-1": 417, "symmetry": "Eg", "relative_intensity": null, "raman_active": true, "kinetic_energy": "F 100%", "motion": "stretches Er–F antisymmetrically"}, {"frequency_cm-1": 513, "symmetry": "A1g", "relative_intensity": null, "raman_active": true, "kinetic_energy": "F 100%", "motion": "stretches Er–F symmetrically"}]}, "ground_state": {"method": "r²SCAN", "program": "our DFT code", "energy_above_hull_meV_per_atom": 0, "magnetic_order_without_4f_moments": "none"}, "notes_on_the_results": {"notes": ["The Born charges, as means over directions and each element's atoms, are 1.21 for Rb, 1.12 for Na, 3.34 for Er and −1.15 for F. A line's dipole needn't follow from the mean Born charges, since their principal values run from −1.55 to −0.95 for F. A flat surface's strongest phonon polariton, at which the permittivity is −1, lies at 454 cm⁻¹.", "The lowest vibration at Γ, at 27i cm⁻¹, is too near zero to tell whether the crystal would distort."]}, "run_times": {"this_property": ["Our DFT code, r²SCAN DFPT Γ-point phonons, permittivity and Born charges with their ground state (10 atoms, 4×4×4 k-mesh): 2.7 min on 4 vCPUs (AMD EPYC)."]}}